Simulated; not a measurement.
{"formula": "FeAl", "space_group": "P4/mmm", "property": "relaxed structure and ground state", "method": {"name": "r²SCAN+D3", "program": "dft", "in_general": "The crystal is relaxed with density functional theory in a plane-wave PAW code, using r²SCAN+D3, with spin. That is r²SCAN, a meta-GGA functional, with the D3(BJ) correction for dispersion forces. DFT starts from a learned potential's guess (PET-MAD or PET-OMat) where that lies near the starting structure, and from the starting structure too where the guess goes far. A few collinear magnetic orders are tried wherever a moment survives, and the relaxation keeps the starting symmetry unless such an order lowers it. All this is at 0 K, for perfectly ordered crystals, without zero-point energy, spin–orbit coupling or a Hubbard U. D3 adds an attraction between pairs of atoms, whose strength goes by their elements and their numbers of neighbours. It is used with Becke–Johnson damping and without its three-body term. D4 has one, but its pair terms differ too, since they depend on charges and have other fitted numbers. In the binding between layers, chains or molecules, that difference outweighed the triples in about half of 38 crystals that we compared. For some elements the pairs' strength can change abruptly with the number of neighbours, which put steps of up to 75 meV per atom in the energies of their measured crystals as we scaled the cells. Such steps turned up with Cr, Mn, Fe, Co, Ni, Ge, Mo, Tc, Ru, Pd, In, Sn, W, Re, Tl and Pb, though seldom with some of them.", "caveats": ["In our tests, without D3, r²SCAN made most magnetic metals' net moments too large, a few by over half. A weak moment can be several times too large, and even a large one may not be real.", "r²SCAN puts the magnetic metals Cr, Fe and Co too low in energy beside many of their compounds, so one that has been made can seem unstable, most of all where that element is among its competing phases. In our tests, the formation energies of CoSb, Co₂P, Zr₂Co, HfCo₂, FeGe, FeSi and Cr₃Si lay about 0.1 to 0.2 eV per atom above measured ones, but those of Pt's alloys with Cr or Fe (CrPt₃, FePt, FePt₃ and Fe₃Pt) lay about as far below."]}, "notes": ["r²SCAN puts the magnetic metals Cr, Fe and Co too low in energy beside many of their compounds, so one that has been made can seem unstable, most of all where that element is among its competing phases. In our tests, the formation energies of CoSb, Co₂P, Zr₂Co, HfCo₂, FeGe, FeSi and Cr₃Si lay about 0.1 to 0.2 eV per atom above measured ones, but those of Pt's alloys with Cr or Fe (CrPt₃, FePt, FePt₃ and Fe₃Pt) lay about as far below.", "In our tests, without D3, r²SCAN made most magnetic metals' net moments too large, a few by over half. A weak moment can be several times too large, and even a large one may not be real.", "The dispersion term of r²SCAN+D3 can change abruptly with an atom's number of neighbours. As we scaled measured crystals' cells, this put steps of up to 43 meV per atom in the energies of some with Fe. We didn't check this crystal or its elements' references for such a step. One could make its cell and energy wrong."], "structure": {"cell": {"a": 3.02, "c": 2.706}, "sites": [["Fe", "1a", 0, 0, 0], ["Al", "1d", 0.5, 0.5, 0.5]], "relaxed_in": "r²SCAN+D3", "starting_structure": "a measured one from the Crystallography Open Database", "before_relaxation": {"space_group": "Pm-3m", "cell": {"a": 2.91}, "sites": [["Fe", "1a", 0, 0, 0], ["Al", "1b", 0.5, 0.5, 0.5]]}}, "values": {"volume_Å3_per_atom": 12.34, "density_g_per_cm3": 5.57, "formation_energy_eV_per_atom": -0.213, "band_gap_eV": 0.0, "magnetic_order": "antiferromagnetic", "net_spin_moment_μB_per_formula_unit": 0.0, "largest_atomic_spin_moment_μB": 2.18}, "measured": ["Measured at an unlisted temperature, in space group Pm-3m: a = 2.910 Å (Makhlouf et al., Journal of Magnetism and Magnetic Materials 135, 257, 1994; COD 1541193). The relaxed volume is 0.1% larger. The relaxed crystal is less symmetric than the measured one: its cell's shape differs by strains of up to 7.3%."], "notes_on_the_results": {"notes": ["Relaxed FeAl: space group P4/mmm, 2 atoms in the primitive cell, 12.34 Å³ per atom, 5.57 g/cm³", "The crystal began in space group Pm-3m with 2 atoms in the primitive cell, and lost some of that symmetry.", "Neighbours: Fe has 8 Al at 2.53 Å and 2 Fe at 2.71 Å. Al has 8 Fe at 2.53 Å and 2 Al at 2.71 Å.", "Formation energy: −0.213 eV per atom, from ferromagnetic bcc Fe (space group Im-3m) and fcc Al (space group Fm-3m).", "Magnetism: antiferromagnetic, with no net moment. Spins are parallel out to 2.71 Å, and opposed in all of the Fe–Fe pairs at 3.02 Å and in all at 4.06 Å. The spins form alternating (110) layers, 2.1 Å apart. The moments within atomic spheres, whose radii are about 0.4 of each atom's shortest bond and so grow with it, are Fe ±2.18 μB.", "This is the lowest state found from 15 collinear starts. On one structure from earlier in the search, far from the final one, rougher runs with fewer k-points give the states these energies in meV per Fe, by the share of Fe–Fe pairs that are opposed: this order (2/3 at 2.92 Å), −174; 1/3 at 2.92 Å, −87; all at 2.92 Å, −26; parallel, 0. With each relaxed and with the full k-points, this state lies 148 meV per Fe below parallel spins.", "Band gap (r²SCAN+D3): none, so it is a metal. The density of states at the Fermi level, averaged over about 0.1 eV, is 0.54 per eV per atom."]}, "run_times": {"this_calculation": ["r²SCAN+D3 single point, 19 runs: from 1 s (2 atoms, 2,916 k-points, light settings) to 20 s (8 atoms, 864 k-points, spin-polarised, light settings) on 4 vCPUs (AMD EPYC), summing to 88 s.", "r²SCAN+D3 relaxation, 5 runs (spin-polarised): from 9 s (4 atoms, 720 k-points, 3 steps) to 25 s (4 atoms, 784 k-points, 11 steps) on 4 vCPUs (AMD EPYC), summing to 73 s.", "r²SCAN+D3 relaxation (4 atoms, 4,114 k-points, spin-polarised, 5 steps): 13 s on 16 vCPUs (AMD EPYC).", "r²SCAN+D3 single point with band energies (4 atoms, 4,114 k-points, bands at 382 k-points, spin-polarised): 5 s on 16 vCPUs (AMD EPYC).", "s-dftd3, D3 dispersion energies at several volumes (4 atoms): 1 s on 4 vCPUs (AMD EPYC).", "Together these used 16 vCPU-minutes."]}}